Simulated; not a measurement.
{"formula": "Tl3BSe3", "space_group": "P2_1/m", "property": "point defect", "of": {"defect": "Se on B's site"}, "method": {"name": "r²SCAN+rVV10 supercell at one k-point, searched from several starting structures in PBEsol, corrected for its size, and set against HSE06's band edges", "program": "VASP 6.6.1, with our DFT code for the band edges and the permittivity, and pydefect 0.10.1 for the correction"}, "notes": ["Charges from +3 to −1 were calculated, in a supercell of 56 atoms whose images lie 12.2 Å apart. There, at one mean-value k-point, away from Γ, VASP relaxed 19 defect structures with PBEsol, and then, with r²SCAN+rVV10, the best at each charge that the defect held. A relaxation stops, often at its first step in the second functional, once it is predicted to gain under 4 meV more in the first or 8 meV in the second, and that gain is counted. One that runs out of steps may have up to 50 meV left. The size correction (after Kumagai and Oba) uses a static permittivity of 22 to 32 by axis.", "Only the nearest neighbours are listed, so longer bonds may be left out.", "The remaining notes are on the crystal's structure and ground state.", "Without spin–orbit coupling, a narrow gap in r²SCAN+rVV10 of a compound of Sb, Te, Hg or Tl can be too wide as well as too narrow.", "With spin–orbit coupling a gap in r²SCAN+rVV10 is usually too narrow, so it needn't be nearer the real one than the gap without."], "caution": "Some of these results are doubtful; see the notes after them.", "structure": {"cell": {"a": 5.546, "b": 10.098, "c": 6.832, "beta": 97.01}, "sites": [["Tl", "2e", 0.1921, 0.25, 0.0201], ["Tl", "4f", 0.2679, 0.5571, 0.6672], ["B", "2e", 0.6071, 0.25, 0.7389], ["Se", "2e", 0.3106, 0.25, 0.5519], ["Se", "4f", 0.2456, 0.5822, 0.1669]], "relaxed_in": "r²SCAN+rVV10", "starting_structure": "a measured one from the Crystallography Open Database"}, "values": {"host_band_gap_eV": 1.23, "stable_charges": [1, -1], "transition_levels": [{"charges": "+1/-1", "above_valence_band_eV": 0.42, "below_conduction_band_eV": 0.81}], "formation_energy_with_fermi_level_at_valence_band_top_eV": {"+1": 0.68, "0": 1.27, "-1": 1.53}, "formation_energy_with_fermi_level_in_mid_gap_eV": 0.91, "growth_for_these_energies": {"favours_the_defect": "most", "chemical_potentials_from_elements_at_0_K_eV": {"Se": -0.15, "B": -0.43}, "in_equilibrium_with": ["solid TlBSe₂ (structure by analogy)", "solid TlSe from the Materials Project"]}, "opposite_growth": {"chemical_potentials_from_elements_at_0_K_eV": {"Se": -0.31, "B": -0.28}, "in_equilibrium_with": ["solid Tl₄B₉Se₉ (structure by analogy)", "solid Tl₂Se (structure by analogy)"], "adds_to_formation_energy_eV": 0.32}, "capture_of_a_carrier": {"charge_before": 1, "captures": "electron", "zero_phonon_line_eV": 0.65, "relaxation_energy_eV": 0.38, "mean_phonon_energy_meV": 16, "huang_rhys_factor": 24.4, "classical_barrier_to_nonradiative_capture_eV": 0.05, "emission_peak_if_radiative_eV": null, "emission_width_at_300_K_eV": null}}, "ground_state": {"method": "r²SCAN+rVV10", "program": "our DFT code", "energy_above_hull_meV_per_atom": 0, "magnetic_order": "none"}, "notes_on_the_results": {"notes": ["Aligned by the mean electrostatic potential, HSE06's valence-band top lies 0.10 eV below r²SCAN+rVV10's, and its conduction-band bottom 0.09 eV above r²SCAN+rVV10's, whose gap is 1.05 eV with the supercell's settings. These values leave out spin–orbit coupling, which narrows the ground state's gap by 0.14 eV. Unless it is said below, a deep level stays put while those edges move, so its depth changes by that edge's shift.", "The level (+1/−1) takes more than one electron at once (negative U), and there the charge 0 lies 0.16 eV higher.", "At a charge of +1, it has 3 Se at 2.36 Å, where B had 3 Se at 1.96 Å, and lies 0.9 Å off the site. At a charge of −1, it has 2 Se at 2.37 Å, where B had 3 Se at 1.96 Å (of which 1 Se is now 3.85 Å away), and lies 1.6 Å off the site, and 2 Tl atoms have moved 0.6 to 0.8 Å off their sites.", "At a charge of +1 the defect can capture an electron from the conduction-band bottom, which frees 0.65 eV. The atoms then move, by 6.7 amu^½ Å in mass-weighted distance, and give 0.38 eV to phonons, so the emission peaks at 0.27 eV. Of that relaxation, 0.11 eV is the correction for the cell's size, mostly for the ions' polarisation beyond it. The motion and its forces are only those within the cell. By the forces that set off that motion, the phonons' mean energy is 16 meV, and so the Huang–Rhys factor is 24. That makes the band 0.18 eV wide at half its height in the cold, and 0.34 eV at 300 K. The two states' parabolas cross 0.05 eV up, which is the classical barrier to capture without light. Any error in HSE06's gap passes into these energies. This capture is at the level (+1/0), 0.58 eV above the valence-band top and 0.65 eV below the conduction-band bottom. That isn't among the levels above, since the state at a charge of 0 misses being stable by 0.16 eV where it comes nearest. In that state, with one unpaired electron and 70% of the atoms' spin on four Se, it has 3 Se at 2.44 Å, where B had 3 Se at 1.96 Å, and lies 0.7 Å off the site. Stiff modes rule the phonons' mean energy, so the Huang–Rhys factor is a lower bound. By these energies so much of what the capture frees goes to phonons that it would hardly give light, so its peak and width are only for information. In our tests in GaN, this method's emission peaks were 0.15 to 0.9 eV too low.", "The supercell's shape and volume were held, and the strain around this Se reaches its images, so the formation energies may be too high or too low."], "on_the_method": {"known_error": "This sort of defect wasn't checked systematically, but donors' levels deeper than 0.1 eV were 0.4 eV from measured ones on average, and anion vacancies' 0.6 eV; formation energies were 0.5 eV off for Schottky and Frenkel pairs, nearly all in halides, and a like calculation of neutral oxygen vacancies was 0.8 eV off."}}, "run_times": {"this_property": ["Our DFT code, r²SCAN single point (14 atoms, 24 k-points): 13 s on 4 vCPUs (AMD EPYC).", "Our DFT code, r²SCAN single point (14 atoms, 108 k-points): 11 s on 16 vCPUs (AMD EPYC).", "Our DFT code, r²SCAN single point with band energies, 3 runs (14 atoms, 24 k-points): from 10 s (bands at 57 k-points) to 13 s (bands at 78 k-points) on 16 vCPUs (AMD EPYC), summing to 33 s.", "Our DFT code, HSE06 single point with band energies (14 atoms, 40 k-points, bands at 5 k-points): 4.2 min on 16 vCPUs (AMD EPYC).", "Our DFT code, r²SCAN single point with band energies (14 atoms, 72 k-points, bands at 4 k-points): 17 s on 4 vCPUs (AMD EPYC).", "Our DFT code, r²SCAN DFPT Γ-point phonons, permittivity and Born charges with their ground state (14 atoms, 60 k-points, further k-points of its own for the field's response): 2.7 min on 16 vCPUs (AMD EPYC).", "pydefect, finite-size charge corrections, 19 runs: 2 to 3 s each on 4 vCPUs, summing to 42 s.", "Its runs, timed or not, include those on the perfect crystal, and any on an element, but not those behind its hull of competing phases."]}}